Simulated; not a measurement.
{"formula": "La5AgSe8", "space_group": "I-4", "property": "band gap", "method": {"name": "HSE06, without phonons or spin–orbit coupling, but for the values that name the coupling", "program": "dft", "known_error": "In our tests on 80 compounds of Cu or Ag, HSE06 missed the measured gap by 0.35 eV on average, and was usually too narrow."}, "notes": ["Coordinates of k are in the reciprocal axes of the conventional cell."], "values": {"band_gap_eV": 2.15, "gap_type": "indirect", "valence_top_at": "zone-boundary point k = (0.5, 0.5, 0)", "conduction_bottom_at": "Γ", "least_direct_gap_eV": 2.33, "least_direct_gap_at": "Γ", "band_gap_with_spin_orbit_eV": 2.13}, "structure": {"cell": {"a": 8.982, "c": 9.111}, "sites": [["Ag", "2a", 0, 0, 0], ["La", "2c", 0, 0.5, 0.25], ["La", "8g", 0.1303, 0.251, 0.6317], ["Se", "8g", 0.0684, 0.3176, 0.955], ["Se", "8g", 0.0777, 0.1806, 0.3138]], "relaxed_in": "r²SCAN+rVV10", "starting_structure": "a calculated one from the Materials Project"}, "ground_state": {"method": "r²SCAN+rVV10", "program": "dft", "energy_above_hull_meV_per_atom": 16, "band_gap_eV": 1.68, "magnetic_order": "none"}, "notes_on_the_results": {"notes": ["The gap with spin–orbit coupling is HSE06's, less the 0.02 eV that the coupling takes from the gap in r²SCAN on this structure."]}, "run_times": {"this_property": ["HSE06 single point with band energies (14 atoms, 3×3×3 k-mesh, bands at 4 k-points): 66 s on 16 vCPUs (AMD EPYC).", "r²SCAN single point, 2 runs (14 atoms): 7 s (3×3×3 k-mesh) and 32 s (108 k-points) on 4 vCPUs.", "r²SCAN single point with band energies, 2 runs (14 atoms, 3×3×3 k-mesh): 9 s (bands at 8 k-points) and 24 s (bands at 45 k-points) on 4 vCPUs.", "r²SCAN+SOC single point with band energies (14 atoms, 3×3×3 k-mesh, with a search for the band edges over many further k-points): 68 s on 16 vCPUs (AMD EPYC).", "Together these used 41 vCPU-minutes.", "Of these, the runs added for a study of the band edges with spin–orbit coupling (methods run: r²SCAN, r²SCAN+SOC) used 23 vCPU-minutes.", "A calculation may also rest on runs that weren't added for it."]}}